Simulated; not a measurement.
{"formula": "GaTiSe3", "space_group": "P2_1/m", "property": "Bader charges", "method": {"name": "r²SCAN+rVV10, with Bader's analysis of the density", "program": "our DFT code", "known_error": "In our tests on over 100 crystals, our DFT code's and VASP's mean charges of an element differed by 0.01 e in the median, and by about 0.3 e at most, in perchlorates, where our DFT code's match a calculation with all the electrons."}, "notes": ["Sites are numbered by element in the order of the structure's list, and are given only where an element's atoms differ by 0.05 e or more.", "A Bader charge is not an oxidation state: in a salt it's usually smaller, and in an alloy it also counts how the atoms share the space.", "Our own script averages the atoms' charges, and gives any maximum of the density on a bond between two like atoms of a non-metal or metalloid to those atoms.", "Electrons between the atoms, as in an electride, count as an atom's unless the density has a maximum there.", "The remaining notes are on the crystal's structure and ground state.", "r²SCAN+rVV10 can give a metal moments that are too large, or that the real one lacks, and can choose the wrong order."], "caution": "The crystal's structure or ground state is in some doubt; see the notes after the results.", "values": {"mean_charges_e": {"Ga": 1.07, "Ti": 1.59, "Se": -0.89}, "charges_of_unlike_sites_e": {"Se1": -1.06, "Se2": -0.85, "Se3": -0.75}, "mean_basin_volumes_Å3": {"Ga": 14.3, "Ti": 10.6, "Se": 30.9}}, "structure": {"cell": {"a": 6.341, "b": 3.713, "c": 10.031, "beta": 95.63}, "sites": [["Ga", "2e", -0.0002, 0.25, 0.2321], ["Ti", "2e", 0.5322, 0.25, 0.6402], ["Se", "2e", 0.2314, 0.25, 0.4553], ["Se", "2e", 0.6278, 0.25, 0.2168], ["Se", "2e", 0.8274, 0.25, 0.859]], "relaxed_in": "r²SCAN+rVV10", "starting_structure": "a calculated one from the Alexandria database"}, "ground_state": {"method": "r²SCAN+rVV10", "program": "our DFT code", "energy_above_hull_meV_per_atom": 83, "magnetic_order": "antiferromagnetic"}, "notes_on_the_results": {"notes": ["The remaining notes are on the crystal's structure and ground state.", "The ground state's bands, in r²SCAN+rVV10, touch or overlap only slightly, and that functional can close a real gap."]}, "run_times": {"this_property": ["Our DFT code, r²SCAN+rVV10 single point with Bader charges (20 atoms, 196 k-points, spin-polarised): 76 s on 16 vCPUs (AMD EPYC)."]}}